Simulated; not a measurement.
{"formula": "ScInO3", "space_group": "R-3", "property": "point defect", "of": {"defect": "F on O's site"}, "method": {"name": "HSE06 supercell at one k-point, with the atoms held where r²SCAN left them after a search in PBEsol, and corrected for its size", "program": "VASP 6.6.1, with our DFT code for the band gap and the permittivities, and pydefect 0.10.1 for the correction", "known_error": "Twenty donors' levels were 0.13 eV from measured ones on average, but the eight deeper than 0.1 eV were 0.3 off and the worst 1.2."}, "notes": ["Charges from +1 to −1 were calculated, in a supercell of 60 atoms whose images lie 9.6 Å apart. There, at one mean-value k-point, away from Γ, VASP relaxed eleven defect structures with PBEsol, and then, with r²SCAN, the best at each charge that the defect held. A relaxation stops, often at its first step in the second functional, once it is predicted to gain under 4 meV more in the first or 8 meV in the second, and that gain is counted. One that runs out of steps may have up to 50 meV left. The size correction (after Kumagai and Oba) uses a static permittivity of 14.4 to 16.0 by axis.", "Only the nearest neighbours are listed, so longer bonds may be left out.", "The remaining notes are on the crystal's structure and ground state.", "The gap in r²SCAN is typically 20 to 30% too narrow, by our tests."], "caution": "Some of these results are doubtful; see the notes after them.", "values": {"host_band_gap_eV": 4.88, "stable_charges": null, "transition_levels": [{"charges": "+1/-1", "above_valence_band_eV": null, "below_conduction_band_eV": null}]}, "structure": {"cell": {"a": 5.418, "c": 14.408}, "sites": [["Sc", "6c", 0, 0, 0.1455], ["In", "6c", 0, 0, 0.3579], ["O", "18f", 0.0082, 0.3029, 0.7519]], "relaxed_in": "r²SCAN", "starting_structure": "a calculated one from the Open Quantum Materials Database"}, "ground_state": {"method": "r²SCAN", "program": "our DFT code", "energy_above_hull_meV_per_atom": 37, "magnetic_order": "none"}, "notes_on_the_results": {"notes": ["VASP then ran HSE06 on three of the defect's structures and on the perfect cell, with the atoms held. Those are the states that were stable in r²SCAN or might become so, and the hybrid hasn't tested any other charge. The valence-band top is the perfect cell's highest level, moved by r²SCAN's step from its k-point to the true top, and the gap of 4.9 eV is HSE06's by our DFT code.", "As the Fermi level rises through the gap, the defect's charge seems to go from +1 to −1. (+1/−1) isn't settled: at a charge of 0, the study in r²SCAN, with self-interaction taken out, traps its electron, and the hybrid binds it less than that study does, and by under 0.6 eV if at all, on a structure from that study. Whatever that state's energy, the charges +1 and −1 cross 4.67 eV above the valence-band top and 0.20 eV below the conduction-band bottom, so the donor level is at least that deep. The charge of −1 may not be stable at all, since the state at a charge of 0 may lie lower.", "Counting from the valence-band top, the study from r²SCAN's energies, in the same gap, has (+1/0) at 4.41 eV; (0/−1) unsettled at 4.81 eV. That study's energy at a charge of 0 isn't plain r²SCAN's, whose self-interaction tends to spread a carrier. The trapped electron's energy is taken from its orbital, as calculated in the same structure without that carrier. Not all of that study's levels are settled.", "At a charge of +1, it has 2 Sc at 2.17 to 2.32 Å and 2 In at 2.22 to 2.43 Å, where O had 2 Sc at 2.07 to 2.19 Å and 2 In at 2.13 to 2.26 Å. At a charge of −1, it has 2 Sc at 2.03 to 2.19 Å, 1 In at 2.26 Å and 1 O at 2.46 Å, where O had 2 Sc at 2.07 to 2.19 Å and 2 In at 2.13 to 2.26 Å (of which 1 In is now 2.56 Å away), and lies 0.6 Å off the site.", "With self-interaction taken out, the study in r²SCAN traps an electron 0.46 eV from the conduction-band bottom, at a charge of 0. Methods can differ by half an eV or more on such a carrier, even on one structure.", "These further numbers aren't settled. A state at a charge of 0 isn't counted, since a carrier is bound less than in r²SCAN with its self-interaction taken out. If it is counted, then by HSE06's own states, at +1, 0 and −1, (+1/0) lies 0.02 eV inside the conduction band.", "HSE06 often makes so wide a gap too narrow, by a few tenths of an eV or, in the widest, by over 2 eV, so levels may lie further from one edge or both than is given, and one just inside the true gap may be missed."]}, "run_times": {"this_property": ["Our DFT code, r²SCAN single point (10 atoms, 98 k-points): 6 s on 4 vCPUs (Intel Xeon 6975P-C).", "Our DFT code, HSE06 single point with band energies (10 atoms, 50 k-points, bands at 2 k-points): 25 s on 16 vCPUs (AMD EPYC).", "Our DFT code, r²SCAN single point with band energies (10 atoms, 196 k-points, bands at 4 k-points): 4 s on 4 vCPUs (AMD EPYC 9R45).", "Our DFT code, r²SCAN DFPT Γ-point phonons, permittivity and Born charges with their ground state (10 atoms, 98 k-points, further k-points of its own for the field's response): 34 s on 4 vCPUs (Intel Xeon Platinum 8488C).", "pydefect, finite-size charge corrections, 18 runs: 2 to 3 s each on 4 vCPUs (AMD EPYC), summing to 47 s.", "Its runs, timed or not, include those on the perfect crystal, and the semilocal search for the defect's structures."]}}